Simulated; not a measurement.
{"formula": "Mg5Zn3", "space_group": "I4/mmm", "property": "Bader charges", "method": {"name": "r²SCAN, with Bader's analysis of the density", "program": "our DFT code", "known_error": "In our tests on over 100 crystals, our DFT code's and VASP's mean charges of an element differed by 0.01 e in the median, and by about 0.3 e at most, in perchlorates, where our DFT code's match a calculation with all the electrons."}, "notes": ["Sites are numbered by element in the order of the structure's list, and are given only where an element's atoms differ by 0.05 e or more.", "A Bader charge is not an oxidation state: in a salt it's usually smaller, and in an alloy it also counts how the atoms share the space.", "Our own script averages the atoms' charges, and gives any maximum of the density on a bond between two like atoms of a non-metal or metalloid to those atoms.", "Electrons between the atoms, as in an electride, count as an atom's unless the density has a maximum there."], "caution": "The crystal's structure or ground state is in some doubt; see the notes after the results.", "values": {"mean_charges_e": {"Mg": 1.27, "Zn": -2.11}, "charges_of_unlike_sites_e": {"Mg1": 0.6, "Mg2": 1.43, "Zn1": -2.49, "Zn2": -1.92}, "mean_basin_volumes_Å3": {"Mg": 9.1, "Zn": 34.5}}, "structure": {"cell": {"a": 4.377, "c": 15.547}, "sites": [["Mg", "2a", 0, 0, 0], ["Mg", "8g", 0, 0.5, 0.1349], ["Zn", "2b", 0, 0, 0.5], ["Zn", "4e", 0, 0, 0.2478]], "relaxed_in": "r²SCAN", "starting_structure": "a calculated one from the Alexandria database"}, "ground_state": {"method": "r²SCAN", "program": "our DFT code", "energy_above_hull_meV_per_atom": 58, "magnetic_order": "none"}, "notes_on_the_results": {"notes": ["The remaining notes are on the crystal's structure and ground state.", "Another structure of this formula, one built by analogy with a form of Mg₅Hg₃, in space group P6_3/mcm, lies 26 meV per atom below the crystal."]}, "run_times": {"this_property": ["Our DFT code, r²SCAN single point with Bader charges (8 atoms, 576 k-points): 31 s on 4 vCPUs (Intel Xeon)."]}}